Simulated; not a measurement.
{"formula": "ZnInAlTe4", "space_group": "I-4", "property": "second-order optical susceptibility", "method": {"name": "r²SCAN perturbation theory to third order, for the electrons at low frequency with the ions held, on the structure from r²SCAN+rVV10", "program": "The DFT code, with our own scripts for the figures over directions", "known_error": "In our tests on CdTe, ZnGeP₂, GaAs and ZnO, whose gaps in r²SCAN are under 1.5 eV, the largest entries were 1.2, 1.2, 1.35 and 3.2 times those measured with infrared light (ZnO's by Zu et al., arXiv:2304.14532), and a smaller entry was far rougher."}, "notes": ["The response has local fields but no excitons, and keeps r²SCAN's own gap, which is about 1.5 eV on its k-mesh, though a mesh can miss the band edges.", "d is half of χ⁽²⁾, in Voigt's notation with x, y and z along a, b and c. Symmetry, and Kleinman's at low frequency, gives the entries that aren't listed, and all change sign in the inverted crystal.", "A powder's d is Kurtz and Perry's root mean square over orientations, which ignores phase matching. The largest d is a size, without its sign.", "A direction in square brackets is a lattice vector's.", "The values leave out spin–orbit coupling.", "The remaining notes are on the crystal's structure and ground state.", "The gap in r²SCAN+rVV10 is typically 20 to 30% too narrow, by our tests.", "With spin–orbit coupling a gap in r²SCAN+rVV10 is usually too narrow, so it needn't be nearer the real one than the gap without."], "values": {"powder_d_pm_per_V": 55.7, "largest_d_with_pump_and_harmonic_polarised_alike_pm_per_V": 76.1, "light_polarised_for_that_d": "along [221]", "d_pm_per_V": {"d14": -65.9, "d31": 1.04}, "refractive_indices_for_light_polarised": {"across c": 2.833, "along c": 2.834}, "miller_ratio_pm_per_V": 0.161}, "structure": {"cell": {"a": 6.145, "c": 11.891}, "sites": [["Zn", "2a", 0, 0, 0], ["In", "2b", 0, 0, 0.5], ["Al", "2c", 0, 0.5, 0.25], ["Te", "8g", 0.2279, 0.2502, 0.8618]], "relaxed_in": "r²SCAN+rVV10", "starting_structure": "a calculated one, made by putting other elements into a structure from the Materials Project or the Crystallography Open Database and relaxing it with the learned potential PET-OMat"}, "ground_state": {"method": "r²SCAN+rVV10", "program": "dft", "energy_above_hull_meV_per_atom": 0, "magnetic_order": "none"}, "notes_on_the_results": {"notes": ["Miller's ratio is the powder's d over the cube of the mean linear susceptibility. The run bounds its own numerical error at 0.08 pm/V in an entry of d."]}, "run_times": {"this_property": ["r²SCAN DFPT Raman tensors and χ⁽²⁾ with their ground state (7 atoms, 4×4×4 k-mesh, 9×9×9 k-mesh for the density and further k-points of its own for the field's response): 5.4 min on 16 vCPUs (Intel Xeon)."]}}